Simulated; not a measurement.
{"step": "Ta(CH3)2(NH2)Cl2* + H* → Ta(CH3)(NH2)Cl2* + CH4*", "face": "ε-TaN(10-11)", "about": "Part of a network of reactions for the thermal atomic layer deposition of TaN on itself. The slab was cut from the crystal at rev-vdW-DF2's lattice (a = 5.210, c = 2.913 Å), and is 9.2 Å thick, with its lowest 58% of atoms held and N outermost. In rev-vdW-DF2 it had the lowest surface energy of 12 endings with the film's own formula, of 4 low-index faces that aren't polar, each in its smallest cell. In rev-vdW-DF2's tests of this slab with Cl, CO and an adatom, a finer k-mesh than the energies' moved an energy of adsorption by up to 0.02 eV (0.7%), a wider cell (where the site was the same) by 0.006 eV (0.3%), and more held layers by 0.03 eV (1.1%), where the percentages are of those energies' mean size. Vibrations are taken on a rigid slab, so by the reduced mass the stretch of a bond to one of its N, other than H's, can be a quarter or more too low. The film is taken to be this form of the crystal, though it may grow in another, or be amorphous.", "method": "Plane-wave PAW DFT in our DFT code. rev-vdW-DF2 made the structures and vibrations, from starts that learned potentials proposed, and r²SCAN+rVV10, optB88-vdW and RPBE are single points on those structures. optB88-vdW is close kin to rev-vdW-DF2, so their agreement shows little, and RPBE has no dispersion, so it binds large fragments too weakly. A star marks what is adsorbed. Each fragment is alone in its cell on a clean face, where a film that grows is crowded and rough. Energies are electronic, with no zero-point energy unless they say so. The slab is Ta48N48, with its lowest 56 atoms held, in a cell of 1.12 nm² by 27.5 Å, with a dipole correction. Its k-mesh is 2×2 shifted for structures and 3×3 shifted for energies, which are extrapolated from a Gaussian smearing of 0.2 eV. Each energy had a search for lower electronic states. rev-vdW-DF2's also tested for a magnet, and the other methods have spin only where it found one. Wavenumbers are with the slab held still, so by the reduced mass the stretch of a bond to one of its atoms is too low, by up to about half where that atom is much the lighter. Reactants and products are each at their lowest found, and apart, from runs that aren't among those timed here. Atoms count as bonded within 1.22 times the sum of their covalent radii plus 0.1 Å, and hollows of different stacking aren't told apart.", "search": "The learned potential PET-MAD began 36 scans and 80 guesses with the bonds half made, and refined the lowest, which it also tried at 24 other places. Another learned potential climbed from 32 copies of the lowest tops. A second search began from a low pose of Ta(CH3)2(NH2)Cl2* that DFT had relaxed. DFT tried 2 of the lowest paths, and a lower one may exist. Moves between sites and conformers are taken to be faster than the step. One calculator jumped between all these structures, which is the likely cause of any warning on its trajectory's energy.", "known_errors": ["Against 15 barriers of small molecules on Ru, Rh, Ir and NiAl, derived from measurements (three are those of functionals that match molecular beams, one of them RPBE), the mean absolute error was 0.41 eV (46% of the mean size) in rev-vdW-DF2, 0.50 (55%) in r²SCAN+rVV10, 0.35 (39%) in optB88-vdW and 0.16 (18%) in RPBE. On average rev-vdW-DF2 put the 7 from the gas 0.56 eV (77%) too low, the 5 splittings on the surface 0.29 eV (31%) too low and the 3 recombinations 0.28 eV (22%) too high. In rev-vdW-DF2, 29 differences between them of over 0.2 eV (0.87 on average) were 58% off, and 86% had the right sign. So rev-vdW-DF2 missed our pass mark (0.2 eV and 25%, with differences under 50% off and 85% right in sign). RPBE met it. Trends between faces are barely tested. No measured case had a halogen, a precursor or a large ligand, or was on Mo or a silicide.", "In all 26 whole reactions that were checked against tabulated enthalpies (of metal halides, carbonyls and RuO₄), all four methods put the way from the gaseous precursor to the film too far uphill, by a mean 1.6 to 1.9 eV a molecule (47% to 57% of the mean size). Their spread doesn't show this error, and how it's shared among the steps is unknown.", "A random 162 steps were searched again on PET-MAD alone, about three times as hard and from another seed. In rev-vdW-DF2 its top was over 0.1 eV lower (about 14% of a typical barrier) in 24, and that much higher in 11. Only 10 of the lower ones were converged saddles that lead to the products, and those were at most 0.5 eV lower.", "As a test of the program alone, VASP made r²SCAN+rVV10 single points on the same structures for 1099 steps of smaller fragments without spin. Its barriers differed from our DFT code's by a mean 0.004 eV (0.6% of their mean size), and by at most 0.03."], "outcome": "The top is a saddle that was converged on DFT's forces, with a negative curvature along its mode. DFT relaxations from its two sides gave the structures before and after it. Those could stop at 0.05 eV/Å, so either may be a shelf and no true minimum.", "top_above_the_reactants_eV": {"rev-vdW-DF2": 1.64, "r²SCAN+rVV10": 1.75, "optB88-vdW": 1.59, "RPBE": 1.28, "range": "0.47 eV, 30% of their mean size (0.16 eV without RPBE)"}, "reaction_energy_eV": {"rev-vdW-DF2": 0.04, "r²SCAN+rVV10": 0.08, "optB88-vdW": 0.02, "RPBE": -0.29, "range": "0.37 eV, 344% of their mean size (0.06 eV without RPBE)", "signs": "differ, but only by RPBE's"}, "rates": {"about": "By transition-state theory, at kT/h over the highest in free energy of the top and the two sides, with no tunnelling, diffusion or count of equivalent paths. Where two fragments meet, a constant is per site, and is to be multiplied by both coverages. The adsorbate's atoms vibrate harmonically on a rigid slab, with imaginary modes and those under 50 cm⁻¹ raised to that, which understates the entropy of what is loosely bound.", "°C": [200, 300, 400], "forward": {"rev-vdW-DF2_zero_point_change_to_the_top_eV": -0.01, "rev-vdW-DF2_prefactor_over_the_top_at_300_°C_per_s": "2.8e+13", "log10_rate_constant_per_s": {"rev-vdW-DF2": [-3.9, -0.9, 1.3], "r²SCAN+rVV10": [-5.1, -1.8, 0.5], "optB88-vdW": [-3.4, -0.4, 1.7], "RPBE": [-0.1, 2.3, 4.0], "range": [5.0, 4.1, 3.5], "range_without_RPBE": [1.7, 1.4, 1.2]}}, "backward": {"rev-vdW-DF2_zero_point_change_to_the_top_eV": -0.07, "rev-vdW-DF2_prefactor_over_the_top_at_300_°C_per_s": "5.6e+11", "log10_rate_constant_per_s": {"rev-vdW-DF2": [-4.6, -1.7, 0.3], "r²SCAN+rVV10": [-5.3, -2.3, -0.2], "optB88-vdW": [-4.2, -1.5, 0.5], "RPBE": [-4.3, -1.5, 0.4], "range": [1.1, 0.8, 0.7], "range_without_RPBE": [1.1, 0.8, 0.7]}}}, "in_rev-vdW-DF2": {"apart": {"Ta(CH3)2(NH2)Cl2*": "Ta to 2 N and 3 Ta; C to 1 Ta (×2); H to 1 Ta; Cl to 1 Ta; N to 2 Ta", "H*": "H to 2 Ta", "Ta(CH3)(NH2)Cl2*": "Ta to 2 N and 4 Ta; C to 1 Ta; H to 1 Ta; Cl to 1 Ta; N to 2 Ta", "CH4*": "C to 1 Ta; H to 1 Ta"}, "along_the_path": {"before": {"eV_against_the_top_on_the_structures_mesh": -0.74, "parting_Ta1–C2_Å": 2.19, "forming_C2–H15_Å": 2.6, "bonded": "Ta to 1 N and 3 Ta; Cl to 1 Ta (×2); N to 1 Ta; H to 2 Ta"}, "top": {"eV_against_the_top_on_the_structures_mesh": 0.0, "parting_Ta1–C2_Å": 2.35, "forming_C2–H15_Å": 1.54, "bonded": "Ta to 1 N and 4 Ta; Cl to 1 Ta (×2); N to 1 Ta; H to 1 Ta"}, "after": {"eV_against_the_top_on_the_structures_mesh": -1.2, "parting_Ta1–C2_Å": 4.97, "forming_C2–H15_Å": 1.11, "bonded": "Ta to 1 N and 4 Ta; C to 1 Ta; Cl to 1 Ta (×2); N to 1 Ta"}}, "at_the_top": {"bonds_to_the_slab_Å": {"Ta1–N(s)": [2.16], "Ta1–Ta(s)": [2.93, 3.03, 3.38, 3.6], "Cl10–Ta(s)": [2.53], "Cl11–Ta(s)": [2.43], "N12–Ta(s)": [2.16], "H15–Ta(s)": [2.25]}, "own_bonds_Å": {"Ta1–C2": 2.35, "Ta1–C6": 2.23, "Ta1–Cl10": 2.53, "Ta1–Cl11": 2.74, "Ta1–N12": 2.18, "Ta1–H15": 1.87}, "bader_charge_e": -0.78, "bader_charges_e": {"Ta1": 1.82, "C2": -0.3, "C6": -0.38, "Cl10": -0.6, "Cl11": -0.61, "N12": -1.25}, "work_function_eV": {"clean": 4.28, "with_it": 4.4}, "d_band_centre_of_the_bonded_atoms_when_clean_eV": 0.9, "largest_move_of_a_slab_atom_Å": 0.21, "wavenumbers_cm-1": "1044i 69 81 91 109 126 136 146 177 182 193 219 237 255 275 282 303 393 422 464 492 592 594 622 681 698 803 834 1014 1159 1181 1358 1386 1391 1415 1482 1677 2897 2903 2965 2979 3012 3073 3347 3451", "structure_Å": "Ta1 0.00 0.00 1.51; C2 2.00 1.05 2.17; H3 2.46 0.11 2.51; H4 1.71 1.66 3.04; H5 2.78 1.60 1.62; C6 -0.08 -0.12 3.73; H7 0.82 -0.70 4.04; H8 -0.96 -0.65 4.11; H9 -0.02 0.85 4.24; Cl10 -2.51 -0.03 1.80; Cl11 -0.80 2.59 1.91; N12 -0.54 -2.10 1.64; H13 0.21 -2.69 2.02; H14 -1.41 -2.30 2.15; H15 1.26 1.21 0.83; Ta(s) 0.87 0.46 -1.25; Ta(s) -2.53 0.38 -0.70; Ta(s) -0.38 3.00 -0.45; Ta(s) -0.41 -2.22 -0.51; N(s) 1.26 -1.11 0.15"}}, "doubts": ["Some of these results are doubtful; see the notes after them."], "notes_on_the_results": {"doubts": ["Ta(CH3)2(NH2)Cl2* is 0.25 eV higher in rev-vdW-DF2 in the lowest pose found with no bond past the usual limit."]}, "run_times": ["a search for a fragment's poses with the learned potential PET-MAD (110 atoms): 963 s on 16 vCPUs (Intel Xeon).", "a search for a step's saddles with the learned potential PET-MAD, 2 runs (111 atoms): 3,496 to 5,859 s each on 16 vCPUs (AMD EPYC, Intel Xeon).", "rev-vdW-DF2 search for a saddle and its ends in our DFT code, with the learned potential PET-MAD choosing the steps, 3 runs (111 atoms): 1,255 to 17,157 s each on 16 vCPUs (AMD EPYC, Intel Xeon).", "rev-vdW-DF2 relaxation of a slab in our DFT code (96 atoms): 72 s on 16 vCPUs (AMD EPYC).", "rev-vdW-DF2 single point on a slab in our DFT code, with a search for lower electronic states, 2 runs (96 atoms): 88 to 674 s each on 16 vCPUs (AMD EPYC, Intel Xeon).", "r²SCAN+rVV10 single point on a slab in our DFT code, with a search for lower electronic states, 2 runs (96 to 111 atoms): 280 to 299 s each on 16 vCPUs (AMD EPYC).", "optB88-vdW single point on a slab in our DFT code, with a search for lower electronic states, 2 runs (96 to 111 atoms): 127 to 225 s each on 16 vCPUs (Intel Xeon).", "RPBE single point on a slab in our DFT code, with a search for lower electronic states, 2 runs (96 to 111 atoms): 103 to 110 s each on 16 vCPUs (AMD EPYC, Intel Xeon).", "searches for saddles and their ends with a learned potential, and not DFT (111 atoms): 27 s on one shared H100.", "a run of our DFT code that needed more memory (111 atoms): 896 s on 16 vCPUs (Intel Xeon).", "rev-vdW-DF2 single point on a slab in our DFT code, with a search for lower electronic states (111 atoms): 750 s on 32 vCPUs (Intel Xeon).", "rev-vdW-DF2 force constants of an adsorbate by finite differences in our DFT code, 3 runs (111 atoms): 1,051 to 2,312 s each on 16 vCPUs (AMD EPYC, Intel Xeon)."]}